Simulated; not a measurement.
{"formula": "Ca2Ga2O2Se3", "space_group": "P-3m1", "property": "lattice thermal conductivity", "of": {"temperature_K": 300}, "method": {"name": "the phonons' Boltzmann equation with three-phonon, four-phonon and isotope scattering, and wave-like tunnelling between branches, on forces from r²SCAN+rVV10", "program": "The DFT code, phono3py 4.13 and FourPhonon 1.3, with our own scripts for the force constants", "known_error": "In our test of r²SCAN+rVV10 near 300 K on 14 crystals of layers or chains, and none of molecules, it was typically a factor of 1.4 from the measured value, and mostly too high."}, "notes": ["The crystal is taken as perfectly ordered, and any mixing of its elements on one kind of site, as in a solid solution, would usually lower the conductivity, and greatly if their masses differ widely.", "The conductivity is a mean over directions, for the perfect lattice as it is at 0 K, whether or not that survives to this temperature.", "The force constants were fitted to the forces in 100 randomly displaced supercells, without the long-range forces of Born charges, for which the crystal's gap in r²SCAN+rVV10 is too narrow.", "Across weak bonds the value is the least sure: in three layered crystals, other random supercells moved it by 11 to 24%, and the ratio of the best direction to the worst by up to 37%.", "The strongest bonds set the cubic forces' share, which says little of a loosely held atom.", "The carriers' medians are weighted by the heat that each mode carries, and that of the free path needn't be the product of the other two. These medians follow whichever modes still carry the heat, so more scattering can raise them.", "The carriers' speed along a direction is only its part that way, and the figures that name no direction are of the mean.", "Branches are counted from the lowest at each wavevector.", "The phonons' mesh has 1,125 wavevectors, and a listed mode's share of the heat is that of all its equivalent wavevectors together. The modes nearest Γ also stand for the longer waves that the mesh misses, so their shares, and those of the lowest frequencies, depend on the mesh.", "Tunnelling between branches is in the conductivity, and is left out of the shares of the heat and of the medians.", "The grains' walls are taken to scatter every phonon. The values by axis within one grain include tunnelling.", "An element's sites are numbered in the order in which the structure lists them.", "Wavevectors q are in the reciprocal axes of the conventional cell."], "caution": "The crystal's structure or ground state is in some doubt; see the notes after the results.", "values": {"conductivity_W_per_m_K": 8.0, "conductivity_by_axis_W_per_m_K": {"a": 11, "b": 11, "c": 1.2}, "isotopically_pure_conductivity_W_per_m_K": 8.2, "conductivity_in_100_nm_grains_W_per_m_K": 4.7, "conductivity_by_axis_within_one_100_nm_grain_W_per_m_K": {"a": 6.8, "b": 6.8, "c": 0.53}, "frequency_below_which_heat_is_carried_in_100_nm_grains_cm-1": {"50%": 75, "90%": 177}, "percent_of_heat_by_the_lowest_three_branches_in_100_nm_grains": 51, "lattice_thermal_diffusivity_mm2_per_s": 4.5, "isochoric_heat_capacity_MJ_per_m3_K": 1.78, "heat_carriers": {"median_free_path_nm": 52, "median_speed_km_per_s": 2.4, "median_lifetime_ps": 21, "percent_of_heat_capacity_that_carries_half_the_heat": 1.7}, "heat_carriers_along_the_best_direction": {"median_speed_km_per_s": 2.0, "median_lifetime_ps": 21, "percent_of_heat_capacity_that_carries_half_the_heat": 1.2}, "heat_carriers_along_the_worst_direction": {"median_speed_km_per_s": 1.1, "median_lifetime_ps": 85, "percent_of_heat_capacity_that_carries_half_the_heat": 0.08}, "frequency_below_which_heat_is_carried_cm-1": {"50%": 54, "90%": 123}, "percent_of_heat_by_frequency_cm-1": {"0 to 20": 9, "20 to 40": 30, "40 to 60": 14, "60 to 80": 17, "80 to 100": 14, "100 to 120": 6, "120 to 140": 3, "140 to 160": 1, "160 to 180": 1, "180 to 200": 1, "over 200": 5}, "percent_of_heat_by_branch": {"1": 22, "2": 22, "3": 22, "4": 8, "5": 6, "6": 5, "7 to 27": 16}, "modes_that_carry_the_most_heat": [{"branch": 3, "at": "q = (1/15, 0, 0)", "equivalent_wavevectors": 6, "frequency_cm-1": 34, "speed_km_per_s": 4.8, "lifetime_ps": 68, "percent_of_heat": 4.8}, {"branch": 3, "at": "q = (1/15, 0, 1/5)", "equivalent_wavevectors": 6, "frequency_cm-1": 34, "speed_km_per_s": 4.4, "lifetime_ps": 65, "percent_of_heat": 3.2}, {"branch": 2, "at": "q = (1/15, 0, 0)", "equivalent_wavevectors": 6, "frequency_cm-1": 20, "speed_km_per_s": 2.9, "lifetime_ps": 120, "percent_of_heat": 3.0}, {"branch": 3, "at": "q = (0, 1/15, 1/5)", "equivalent_wavevectors": 6, "frequency_cm-1": 35, "speed_km_per_s": 4.3, "lifetime_ps": 58, "percent_of_heat": 2.7}, {"branch": 2, "at": "q = (0, 1/15, 1/5)", "equivalent_wavevectors": 6, "frequency_cm-1": 21, "speed_km_per_s": 2.7, "lifetime_ps": 150, "percent_of_heat": 2.7}, {"branch": 1, "at": "q = (1/15, 0, 0)", "equivalent_wavevectors": 6, "frequency_cm-1": 16, "speed_km_per_s": 2.7, "lifetime_ps": 81, "percent_of_heat": 2.0}, {"branch": 3, "at": "q = (0, 1/15, 2/5)", "equivalent_wavevectors": 6, "frequency_cm-1": 34, "speed_km_per_s": 3.7, "lifetime_ps": 71, "percent_of_heat": 1.7}, {"branch": 2, "at": "q = (1/15, 0, 1/5)", "equivalent_wavevectors": 6, "frequency_cm-1": 22, "speed_km_per_s": 2.7, "lifetime_ps": 78, "percent_of_heat": 1.5}], "heat_capacity_weighted_anharmonic_linewidth_percent_of_frequency": 1.1, "cubic_forces_at_classical_thermal_displacements_percent_of_harmonic": 19, "four_phonon_percent_of_heat_carrying_phonons_scattering": 6, "tunnelling_percent_of_conductivity": 2}, "structure": {"cell": {"a": 3.812, "c": 14.807}, "sites": [["Ca", "2d", "1/3", "2/3", 0.1233], ["Ga", "2d", "1/3", "2/3", 0.6859], ["O", "2d", "1/3", "2/3", 0.8057], ["Se", "1a", 0, 0, 0], ["Se", "2d", "1/3", "2/3", 0.3881]], "relaxed_in": "r²SCAN+rVV10", "starting_structure": "a calculated one, made by putting other elements into a structure from the Materials Project or the Crystallography Open Database and relaxing it with the learned potential PET-OMat"}, "ground_state": {"method": "r²SCAN+rVV10", "program": "dft", "energy_above_hull_meV_per_atom": 70, "magnetic_order": "none"}, "notes_on_the_results": {"notes": ["The conductivity would be 12% higher without four-phonon scattering, and 5% lower in the relaxation-time approximation.", "Our own correction for the longest sound waves, which phono3py's mesh samples poorly, gives 10% of the conductivity.", "By the fitted force constants, the lowest optical mode at Γ is 41 cm⁻¹, moving the atoms mostly perpendicular to c, with 51% of its kinetic energy on Se (51% on Se2) and 45% on Ga; and the lowest mode of the waves that double the cell, at A, is 15 cm⁻¹, moving the atoms mostly perpendicular to c, with 48% of its kinetic energy on Se (30% on Se2 and 18% on Se1), 27% on Ga and 18% on Ca. Under 40 cm⁻¹ the fit can be off by tens of cm⁻¹, and can hide a weak instability. A mode can be low because its atoms are heavy, so these shares needn't show which atom is held most loosely.", "A separate calculation of its harmonic spectrum, by frozen waves, found no imaginary mode at its own wavevectors.", "The remaining notes are on the crystal's structure and ground state.", "In r²SCAN+rVV10, a gap as narrow as this crystal's is often half the real one, or less."]}, "run_times": {"this_property": ["Drawing of randomly displaced supercells: 1 s on 4 vCPUs (AMD EPYC).", "r²SCAN+rVV10 single point, 104 runs: from 10 s (27 atoms, 32 k-points) to 66 s (36 atoms, 32 k-points) on 16 vCPUs, summing to 46 min.", "phono3py and FourPhonon, phonon Boltzmann transport with three-phonon scattering and randomly sampled four-phonon processes, after a fit of force constants to given forces (9 atoms, 1,125 three-phonon q-points): 5.2 min on 16 vCPUs (AMD EPYC).", "Together these used 14 vCPU-hours."]}}